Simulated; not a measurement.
{"material": "amorphous SiO₂/largely crystalline HfO₂ with an oxide layer of 50% Mg and 50% Nb, at 10.9×10¹⁴ cations/cm²", "family": "thinner and thicker dipole layers between amorphous silica and largely crystalline hafnia", "design": {"dopant": "Mg", "codopant": "Nb", "share": 50, "cations": 12}, "added_cations_1e14_per_cm2": {"Mg": 5.44, "Nb": 5.44}, "method": "Learned potentials made this structure. NEP89 quenched the two films, and PET-MAD relaxed them, and then, with every mass set to 25 u, melted the middle of the stack at 5000 K, held it at 3200 K for 4.5 ps, cooled it to 1400 K in 9 ps and then to 100 K, and relaxed it. r²SCAN at 500 eV (PAW, Γ point, dipole correction) then relaxed it for up to 12 steps, towards 0.12 eV/Å. Atoms tagged 0 stayed where the potentials put them, and those tagged 2 moved as one body. The undoped stacks' and crystalline oxides' values were calculated beforehand in the DFT code, with the same PAW files. A threshold shift is the vacuum step of a blank, which is the same stack with a layer of HfO₂, less this stack's. The blank's layer has as many cations as this one. What HSE06 adds to the blank is taken from a blank with eight. No cell was tested for whether bonds still join the silica to the hafnia.", "check_against_measurements": "At this dose the method failed its check. With La, Al and Y, mean shifts from the blank were 0.37 V off, where predicting no shift gives 0.29, though the three came out in the measured order. From the stack with no layer, which wasn't the check's zero, they were 0.20 V off. The measured values were interpolated or scaled from other doses, and the other elements and quantities are unchecked at this one. Measured with Mg alone, in other stacks: −0.2 V (Ritzenthaler et al., ICICDT 2015) and −0.5 V (Sato et al., VLSI Symposium 2008), both at unknown doses. No measured shift was compared for Nb.", "limits": "There is no silicon channel, gate metal or fixed charge, and the layer was put at the interface by hand. The potentials have no explicit long-range electrostatics. PET-MAD's energies favour large dipoles more than r²SCAN's do, so it probably exaggerates differences between layers. The slab's free faces can set its gap. The melt's height is fixed by an assumed volume for each oxide, which the added thickness mostly repeats.", "note": "This is one small glass. Its step scatters from glass to glass by 0.6 to 1.2 V, depending on the layer, so only the mean of many is a prediction. A state's shares are as the DFT code divides it among the atoms, and another division would give other shares.", "zero_of_the_shifts": "The blank only adds HfO₂ to HfO₂, which should shift nothing, yet its vacuum step lies 0.41 ± 0.05 V from that of the stack with no layer, for an unknown cause. So the zero of these shifts is unsure by about that much, and those from the blank were mostly more negative than the measured ones. This layer's mean shift is negative from the blank and positive from the stack with no layer, so the calculation doesn't show which way it moves a threshold.", "threshold_shift_of_all_cells_V": {"mean": -0.16, "standard_error": 0.075, "cells": 128, "mean_from_the_stack_with_no_layer": 0.25}, "r2SCAN": {"vacuum_step_hafnia_less_silica_eV": -1.108, "slab_gap_eV": 3.555, "highest_filled_state_shares": {"O": 0.95, "Si": 0.0, "Hf": 0.05, "Mg": 0.0, "Nb": 0.0}, "lowest_empty_state_shares": {"O": 0.31, "Si": 0.0, "Hf": 0.04, "Mg": 0.01, "Nb": 0.65}, "threshold_shift_V": -1.171, "largest_force_left_eV_per_angstrom": 0.111, "dopants": {"Mg": {"effective_coordination_number": 4.49, "oxygen_bond_angstrom": 2.065, "share_of_its_oxygens_on_Si": 0.26, "share_of_its_oxygens_on_Hf": 0.32}, "Nb": {"effective_coordination_number": 4.04, "oxygen_bond_angstrom": 1.889, "share_of_its_oxygens_on_Si": 0.17, "share_of_its_oxygens_on_Hf": 0.33}}, "Si_O_Si_bridges": 45, "oxygens_on_one_Si": 6, "O_O_bonds": 0}, "structure_from_the_learned_potentials": {"cell_angstrom": [10.5, 10.5, 30.0], "elements": "O O O Si O O Si O O Si Si Si O O Si Si O Si O Si O Si Si Si O O Si O Si O O O Si Si O O Si O O Si O O Si O O O O O O O O O O Si O Si Si O O Si O O O O O O O O Si O O O O Hf Hf O O O O O O O O Hf Hf O O Hf O O O Hf O O O O Hf Hf O O O O Hf O Hf O O O Hf O Hf Hf O O O O O Hf Hf Hf O O O Hf Hf O O Hf O Hf O O O Hf O Hf O O O O Hf O Hf O O O O O Mg O O Mg Nb Nb O O O O O Nb Nb Mg Nb Mg O Mg O Mg O O O Nb O O O O O", "tags": "011011110011110001000010000011011101011110111101000011001110011110001010212112212221211212111111112222111222212212111221122122111222221121122211111111111111111111111111111111111", "positions_angstrom": [[9.99, 1.163, 5.26], [6.982, 1.354, 10.912], [4.635, 8.412, 12.784], [6.334, 0.602, 7.05], [10.195, 8.314, 9.214], [8.542, 4.412, 14.881], [7.482, 3.317, 14.282], [0.499, 9.52, 11.26], [8.33, 4.993, 7.752], [7.31, 4.896, 9.016], [0.05, 1.89, 9.224], [4.269, 8.551, 9.7], [8.267, 9.598, 10.509], [0.006, 3.169, 10.218], [10.016, 8.405, 7.64], [2.273, 7.023, 6.87], [2.165, 5.665, 5.972], [8.08, 6.456, 11.327], [5.89, 4.426, 8.336], [10.462, 2.546, 6.049], [2.137, 4.033, 8.041], [7.879, 7.685, 5.826], [3.984, 4.244, 11.741], [8.198, 4.75, 6.135], [9.816, 9.944, 7.139], [5.176, 10.099, 6.498], [4.969, 8.501, 6.72], [7.59, 0.715, 6.031], [6.767, 2.953, 11.202], [7.46, 6.278, 9.826], [8.616, 7.689, 7.264], [5.222, 3.397, 11.117], [0.007, 4.548, 11.068], [9.675, 8.814, 10.661], [2.608, 6.528, 8.395], [7.61, 3.671, 10.025], [9.007, 10.452, 5.814], [0.738, 4.408, 12.508], [3.095, 4.632, 10.441], [7.776, 0.442, 9.789], [2.891, 10.451, 11.835], [3.49, 7.952, 6.275], [5.11, 7.007, 12.056], [9.215, 7.569, 11.562], [9.132, 1.185, 9.427], [5.243, 0.502, 12.96], [8.546, 9.016, 5.063], [9.059, 5.156, 11.612], [6.987, 0.029, 8.414], [0.841, 7.789, 6.919], [8.214, 6.169, 5.292], [1.482, 3.083, 5.688], [4.528, 7.184, 10.544], [4.43, 9.915, 12.081], [6.249, 7.796, 5.982], [5.566, 3.624, 6.937], [2.169, 5.183, 9.228], [6.737, 6.748, 12.206], [1.317, 0.928, 9.678], [2.477, 4.132, 6.456], [10.492, 2.224, 7.632], [7.266, 3.434, 12.655], [5.04, 9.718, 10.569], [2.714, 9.112, 9.64], [4.432, 5.604, 12.537], [5.664, 2.043, 7.25], [4.088, 3.887, 6.309], [4.992, 8.235, 8.308], [1.84, 10.159, 10.591], [6.736, 4.058, 5.888], [0.758, 5.534, 9.991], [9.41, 3.754, 5.705], [3.532, 0.381, 22.924], [9.07, 0.352, 20.855], [2.119, 5.638, 23.408], [10.156, 5.661, 21.078], [2.353, 9.174, 21.202], [8.74, 2.139, 24.888], [8.742, 9.135, 24.889], [2.361, 5.628, 21.211], [1.004, 0.388, 23.123], [6.255, 3.889, 23.124], [0.682, 9.139, 24.935], [6.466, 5.52, 19.529], [10.036, 0.387, 24.515], [10.171, 2.058, 21.105], [4.899, 5.618, 20.935], [2.12, 9.137, 23.409], [2.496, 4.212, 18.989], [8.741, 5.639, 24.89], [7.731, 3.811, 19.402], [9.082, 3.83, 20.889], [7.653, 2.149, 21.323], [5.136, 0.37, 19.133], [7.644, 5.612, 21.259], [6.864, 5.366, 17.478], [3.747, 7.361, 20.806], [6.445, 2.137, 19.636], [8.784, 7.382, 22.931], [3.49, 9.135, 24.882], [8.784, 0.383, 22.932], [0.682, 2.138, 24.936], [1.061, 9.149, 19.434], [4.874, 9.101, 20.958], [1.022, 5.643, 19.578], [6.256, 0.39, 23.123], [3.531, 3.885, 22.925], [1.003, 3.888, 23.12], [4.784, 7.388, 24.51], [0.955, 8.951, 17.258], [7.372, 9.139, 23.416], [2.118, 2.139, 23.408], [7.679, 9.069, 21.315], [5.93, 2.138, 24.937], [0.232, 5.287, 17.373], [0.023, 3.825, 19.428], [6.491, 9.158, 17.648], [4.783, 0.387, 24.509], [10.036, 3.887, 24.514], [1.049, 2.05, 19.516], [2.374, 2.189, 21.101], [1.005, 7.387, 23.122], [6.257, 7.389, 23.125], [3.759, 3.916, 20.652], [4.784, 3.887, 24.509], [5.93, 5.637, 24.937], [7.56, 7.356, 19.358], [6.441, 9.132, 19.654], [5.112, 7.062, 16.269], [7.37, 2.139, 23.415], [3.489, 2.136, 24.879], [3.491, 5.639, 24.88], [0.684, 5.636, 24.935], [10.036, 7.387, 24.514], [2.414, 0.352, 19.159], [9.014, 7.365, 20.81], [3.533, 7.383, 22.924], [4.868, 2.137, 20.951], [10.169, 9.091, 20.96], [8.781, 3.886, 22.932], [7.371, 5.638, 23.417], [5.93, 9.14, 24.936], [3.718, 0.368, 20.733], [0.382, 1.637, 12.699], [2.345, 6.402, 16.838], [8.913, 7.101, 16.684], [7.605, 0.362, 19.508], [1.002, 3.935, 15.1], [10.246, 5.208, 14.046], [4.186, 1.304, 16.39], [3.641, 3.949, 16.265], [2.394, 0.501, 16.728], [3.807, 7.55, 17.368], [0.283, 7.241, 16.629], [10.409, 7.349, 19.16], [2.45, 7.445, 19.257], [3.719, 9.381, 17.068], [1.474, 2.335, 17.416], [0.387, 6.883, 14.875], [1.491, 2.634, 13.542], [7.035, 0.301, 13.799], [6.973, 7.36, 17.011], [5.583, 0.352, 17.099], [4.17, 2.523, 14.774], [6.342, 10.294, 15.435], [8.695, 5.073, 16.805], [7.99, 9.482, 13.291], [5.606, 3.858, 16.945], [6.502, 1.955, 17.526], [5.001, 7.28, 19.009], [3.319, 3.257, 12.88], [1.903, 4.08, 16.806], [6.028, 3.319, 15.007], [2.289, 1.524, 14.782], [8.105, 1.79, 14.347], [5.19, 3.85, 19.084], [10.4, 0.4, 19.215]]}, "structure_after_r2SCAN": {"cell_angstrom": [10.5, 10.5, 30.0], "elements": "O O O Si O O Si O O Si Si Si O O Si Si O Si O Si O Si Si Si O O Si O Si O O O Si Si O O Si O O Si O O Si O O O O O O O O O O Si O Si Si O O Si O O O O O O O O Si O O O O Hf Hf O O O O O O O O Hf Hf O O Hf O O O Hf O O O O Hf Hf O O O O Hf O Hf O O O Hf O Hf Hf O O O O O Hf Hf Hf O O O Hf Hf O O Hf O Hf O O O Hf O Hf O O O O Hf O Hf O O O O O Mg O O Mg Nb Nb O O O O O Nb Nb Mg Nb Mg O Mg O Mg O O O Nb O O O O O", "tags": "011011110011110001000010000011011101011110111101000011001110011110001010212112212221211212111111112222111222212212111221122122111222221121122211111111111111111111111111111111111", "positions_angstrom": [[9.99, 1.163, 5.26], [6.987, 1.277, 10.897], [4.603, 8.302, 12.795], [6.334, 0.602, 7.05], [10.225, 8.264, 9.203], [8.494, 4.142, 14.811], [7.485, 3.062, 14.149], [0.492, 9.457, 11.25], [8.33, 4.993, 7.752], [7.31, 4.896, 9.016], [0.065, 1.839, 9.208], [4.282, 8.497, 9.716], [8.268, 9.503, 10.428], [0.022, 3.148, 10.146], [10.016, 8.405, 7.64], [2.273, 7.023, 6.87], [2.165, 5.665, 5.972], [8.09, 6.392, 11.361], [5.89, 4.426, 8.336], [10.462, 2.546, 6.049], [2.137, 4.033, 8.041], [7.879, 7.685, 5.826], [3.986, 4.137, 11.682], [8.198, 4.75, 6.135], [9.816, 9.944, 7.139], [5.176, 10.099, 6.498], [4.969, 8.501, 6.72], [7.59, 0.715, 6.031], [6.774, 2.887, 11.117], [7.465, 6.247, 9.86], [8.616, 7.689, 7.264], [5.231, 3.327, 11.02], [0.027, 4.496, 11.026], [9.678, 8.742, 10.645], [2.608, 6.528, 8.395], [7.633, 3.622, 9.964], [9.007, 10.452, 5.814], [0.785, 4.276, 12.431], [3.093, 4.593, 10.41], [7.8, 0.382, 9.775], [2.862, 10.366, 11.84], [3.49, 7.952, 6.275], [5.108, 6.901, 12.057], [9.232, 7.499, 11.548], [9.158, 1.127, 9.438], [5.148, 0.408, 13.049], [8.546, 9.016, 5.063], [9.083, 5.089, 11.629], [6.987, 0.029, 8.414], [0.841, 7.789, 6.919], [8.214, 6.169, 5.292], [1.482, 3.083, 5.688], [4.566, 7.116, 10.533], [4.386, 9.814, 12.115], [6.249, 7.796, 5.982], [5.566, 3.624, 6.937], [2.166, 5.178, 9.22], [6.738, 6.662, 12.237], [1.328, 0.862, 9.65], [2.477, 4.132, 6.456], [10.492, 2.224, 7.632], [7.279, 3.36, 12.56], [5.038, 9.649, 10.619], [2.727, 9.048, 9.649], [4.438, 5.484, 12.503], [5.664, 2.043, 7.25], [4.088, 3.887, 6.309], [4.992, 8.235, 8.308], [1.828, 10.092, 10.576], [6.736, 4.058, 5.888], [0.755, 5.524, 9.98], [9.41, 3.754, 5.705], [3.406, -0.14, 22.684], [8.932, -0.162, 20.611], [1.993, 5.117, 23.169], [10.024, 5.149, 20.837], [2.235, 8.648, 20.976], [8.614, 1.618, 24.649], [8.616, 8.614, 24.65], [2.239, 5.11, 20.98], [0.878, -0.133, 22.884], [6.129, 3.368, 22.884], [0.556, 8.618, 24.696], [6.34, 5.023, 19.318], [9.91, -0.134, 24.276], [10.049, 1.533, 20.87], [4.78, 5.109, 20.739], [1.994, 8.616, 23.17], [2.42, 3.796, 18.717], [8.615, 5.118, 24.651], [7.635, 3.3, 19.155], [8.974, 3.312, 20.649], [7.534, 1.624, 21.079], [5.01, -0.134, 18.905], [7.522, 5.094, 21.026], [6.763, 4.882, 17.282], [3.614, 6.84, 20.568], [6.314, 1.634, 19.409], [8.657, 6.861, 22.692], [3.364, 8.614, 24.642], [8.658, -0.138, 22.693], [0.555, 1.618, 24.697], [0.947, 8.65, 19.235], [4.75, 8.577, 20.709], [0.893, 5.153, 19.352], [6.13, -0.131, 22.884], [3.404, 3.364, 22.686], [0.876, 3.367, 22.881], [4.657, 6.867, 24.271], [0.874, 8.501, 17.063], [7.246, 8.618, 23.177], [1.992, 1.618, 23.169], [7.548, 8.565, 21.076], [5.803, 1.617, 24.698], [0.193, 4.856, 17.222], [-0.063, 3.304, 19.2], [6.297, 8.592, 17.404], [4.657, -0.134, 24.27], [9.91, 3.366, 24.275], [0.918, 1.504, 19.283], [2.25, 1.697, 20.854], [0.879, 6.866, 22.883], [6.13, 6.868, 22.886], [3.64, 3.418, 20.432], [4.657, 3.366, 24.27], [5.804, 5.116, 24.698], [7.44, 6.854, 19.133], [6.316, 8.621, 19.416], [5.011, 6.547, 16.009], [7.244, 1.618, 23.176], [3.362, 1.615, 24.64], [3.364, 5.118, 24.641], [0.557, 5.116, 24.696], [9.909, 6.866, 24.275], [2.296, -0.16, 18.96], [8.894, 6.866, 20.581], [3.406, 6.862, 22.685], [4.744, 1.629, 20.731], [10.046, 8.592, 20.758], [8.654, 3.365, 22.693], [7.245, 5.118, 23.178], [5.804, 8.619, 24.697], [3.605, -0.141, 20.508], [0.326, 1.539, 12.465], [2.283, 5.948, 16.568], [8.84, 6.63, 16.515], [7.474, -0.159, 19.239], [0.895, 3.58, 14.967], [10.157, 4.911, 13.929], [4.165, 0.697, 15.949], [3.591, 3.42, 16.059], [2.316, 0.051, 16.399], [3.73, 7.068, 17.12], [0.215, 6.81, 16.451], [10.287, 6.87, 18.954], [2.323, 6.94, 19.014], [3.638, 8.915, 16.845], [1.436, 1.831, 17.206], [0.31, 6.59, 14.682], [1.47, 2.435, 13.376], [7.063, 0.136, 13.692], [6.884, 6.84, 16.742], [5.476, -0.172, 16.877], [4.21, 1.997, 14.419], [6.606, 9.989, 15.353], [8.654, 4.62, 16.751], [7.948, 9.341, 13.038], [5.536, 3.362, 16.735], [6.311, 1.49, 17.328], [4.863, 6.722, 18.78], [3.32, 3.071, 12.734], [1.882, 3.6, 16.642], [6.023, 2.877, 14.821], [2.207, 1.2, 14.525], [8.219, 1.586, 14.117], [5.074, 3.354, 18.884], [10.266, -0.123, 18.98]]}, "run_times": ["melt and quench of 2 cells with the learned potential PET-MAD, 64 runs (177 atoms): 2,523 to 6,088 s each on 4 vCPUs (AMD EPYC, Intel Xeon).", "r²SCAN relaxation, 128 runs (177 atoms): 108 to 919 s each on 16 vCPUs (AMD EPYC, Intel Xeon).", "HSE06 single point, 4 runs (177 atoms): 481 to 632 s each on 16 vCPUs (AMD EPYC)."]}